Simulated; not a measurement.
{"formula": "Sc2AuZn", "space_group": "Pmmn", "property": "electric field gradients and quadrupole couplings", "method": {"name": "r²SCAN", "program": "dft", "known_error": "These runs use's own PAW data, which differ from the ground state's."}, "notes": ["The gradients are for atoms at rest. Vzz is the tensor's principal value of largest size. A coupling is the size of eQVzz/h, for the isotope's tabulated quadrupole moment Q (Stone, IAEA, INDC(NDS)-0833, 2021).", "Spin–orbit coupling is left out, which can move the gradients at and beside Au. In our tests it moved some heavy elements' by next to nothing, and Bi's in Bi₂Se₃ by over half."], "caution": "Some of these results are doubtful; see the notes after them.", "structure": {"origin_choice": 2, "cell": {"a": 4.676, "b": 6.54, "c": 4.928}, "sites": [["Sc", "4e", 0.25, 0.5036, 0.2229], ["Au", "2a", 0.25, 0.25, 0.6819], ["Zn", "2b", 0.25, 0.75, 0.6991]], "relaxed_in": "r²SCAN", "starting_structure": "a calculated one from the Alexandria database"}, "values": {"sites": {"Sc": {"Vzz_1e21_V_per_m2": 0.51, "asymmetry": 0.76, "isotope": "45Sc", "quadrupole_coupling_size_MHz": 2.7, "highest_NQR_line_MHz": 0.543}, "Au": {"Vzz_1e21_V_per_m2": 10.1, "asymmetry": 0.46, "Vzz_axis": "along b", "isotope": "197Au", "quadrupole_coupling_size_MHz": 134, "highest_NQR_line_MHz": 69.3}, "Zn": {"Vzz_1e21_V_per_m2": 2.26, "asymmetry": 0.6, "isotope": "67Zn", "quadrupole_coupling_size_MHz": 6.68, "highest_NQR_line_MHz": 1.89}}}, "ground_state": {"method": "r²SCAN", "program": "dft", "energy_above_hull_meV_per_atom": 0, "magnetic_order": "none"}, "notes_on_the_results": {"notes": ["By Löwdin's projections in the DFT code, Au's d orbitals hold 9.55 electrons, and dxy + dx²−y² − (dxz + dyz)/2 − dz² is −0.01, with z along the axis of Vzz. These counts move charge from anions to cations, so they compare only between sites with like neighbours, and to about 0.03 electron. A positive imbalance makes Vzz more positive, but uneven p orbitals, which aren't counted, often outweigh it.", "The gradient at Au is less sure than the known error says. Those of linear gold(I) were 11 to 38% too small, and those of square-planar gold(III) up to 1.9 mm/s off, most of all where the measured one is near zero.", "At Sc and Zn, a coarser mesh of k-points may change the gradient by up to a quarter, or by 0.04 × 10²¹ V/m² where it is small."]}, "run_times": {"this_property": ["r²SCAN single point with electric field gradients (8 atoms, 2,574 k-points): 6.2 min on 4 vCPUs (Intel Xeon).", "r²SCAN single point with electric field gradients on a coarser k-mesh as a check (8 atoms, 1,260 k-points): 65 s on 4 vCPUs (Intel Xeon).", "r²SCAN single point (8 atoms, 576 k-points): 56 s on 4 vCPUs (Intel Xeon).", "Together these used 33 vCPU-minutes."]}}